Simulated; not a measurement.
{"formula": "Eu3O4Br", "space_group": "Cmcm", "property": "refractive index and optical absorption", "method": {"name": "r²SCAN by independent particles, moved to HSE06's gap, without excitons, local fields, phonons or spin–orbit coupling", "program": "dft", "known_error": "Our tests don't cover a spectrum that fails its checks."}, "notes": ["Optical spectrum by independent particles, in the DFT code with r²SCAN, without excitons, local fields, phonons or spin–orbit coupling. Every transition is moved up by 2.94 eV, which makes the least direct gap 3.00 eV, as in HSE06. That is also its band gap.", "The remaining notes are on the crystal's structure and ground state.", "r²SCAN puts Eu's filled 4f levels too high, which narrows the gap of a compound of divalent Eu or closes it, and its volume can be 5% too small. It also binds trivalent Eu too weakly, by about 0.6 eV for each Eu atom beyond its usual error, in our test against measurement.", "Beside the open 4f shell of trivalent Ce, Eu or Yb, the gap in r²SCAN usually opens at the 4f levels, and was 4 to 8 times too narrow in our tests on five oxides.", "r²SCAN can choose the wrong magnetic order, or give one to a crystal that really has none."], "caution": "Some of these results are doubtful; see the notes after them.", "values": {"refractive_index_at_589_nm": null, "onset_of_direct_absorption_at_1_per_μm_eV": null}, "structure": {"cell": {"a": 4.125, "b": 12.085, "c": 11.771}, "sites": [["Eu", "4c", 0, 0.3774, 0.25], ["Eu", "8f", 0, 0.322, 0.6001], ["O", "4c", 0, 0.5646, 0.25], ["O", "4c", 0, 0.8017, 0.25], ["O", "8f", 0, 0.2674, 0.0886], ["Br", "4a", 0, 0, 0]], "relaxed_in": "r²SCAN", "starting_structure": "a calculated one from the Materials Project"}, "ground_state": {"method": "r²SCAN", "program": "dft", "energy_above_hull_meV_per_atom": 8, "magnetic_order": "ferromagnetic", "kind_of_order_is_decided_in_this_method": false}, "notes_on_the_results": {"notes": ["The unshifted direct gap is under 0.15 eV. The dipoles grow as one over that gap, and a shift doesn't shrink them, so the absorption near the edge can be far too high. So none of the figures in these notes is given as a value.", "The transition across r²SCAN's least direct gap, at Γ, is weak: its Kane energy 2|p|²/m is 0.04 eV, as a mean over polarisations (0.13 along a, 0.00 along b and 0.00 along c). No transition at that point up to 3.0 eV higher has a mean Kane energy of 1 eV. But absorption is strong just above that gap, from transitions at other k-points, so this one doesn't describe the edge, which is given no Kane energy.", "Averaged over polarisations, absorption reaches 1 per μm (10⁴ cm⁻¹) at 3.00 eV, which is at the band gap of 3.00 eV, and 10 per μm at 3.00 eV. At 589 nm (2.10 eV) there is none.", "The polarisations' onsets lie close together: their spread, from where one reaches 1 per μm to where all do, is 0.05 eV.", "Up to 10 eV, the mean ε₂, smoothed by 0.1 eV, has peaks of 5.6 at 3.2 eV, 5.3 at 3.7 eV and 0.95 at 5.5 eV.", "With the ions held, the mean permittivity is 4.50 in the static limit, for a long-wave index of 2.12 and a birefringence of 0.185. At 589 nm the mean refractive index is 2.29 (2.41 along a, 2.09 along b and 2.35 along c), with a birefringence of 0.319. The mean index rises by 0.2109 from 656 to 486 nm, for an Abbe number of 6.1.", "Sunlight (AM1.5G) offers 1.9 mA/cm² above the band gap of 3.00 eV, of which a film 500 nm thick on a mirror, with no reflection at its front, absorbs 1.9. With only the radiative loss of a perfect absorber with that gap, the film's efficiency would be 4.6%.", "The shift exceeds the gap that it corrects, so the strength of the absorption near the edge is uncertain. In a magnet one shift for all transitions is crude, and those within an ion's own shell, which colour many such crystals, are missing. r²SCAN misplaces the f levels of Eu, so the transitions from or to them are unreliable.", "The remaining notes are on the crystal's structure and ground state.", "Its Eu has a moment of about 6 μB, which marks it as trivalent, or nearly so. The real trivalent ion has no moment in its ground state, since its orbital moment, which is left out here, cancels its spin. r²SCAN also puts its one empty majority-spin 4f level at or just above the Fermi level, which closes any real gap or makes it far too narrow.", "The magnetic order is undecided, since the lowest states are too close to rank with confidence."]}, "run_times": {"this_property": ["HSE06 single point with band energies (16 atoms, 24 k-points, bands at 3 k-points, spin-polarised): 56 s on 16 vCPUs (AMD EPYC).", "r²SCAN single point with independent-particle optics (16 atoms, 288 k-points, 144-point k-mesh for the optics, 230 bands, k·p interpolation between the k-points, spin-polarised): 1.8 min on 16 vCPUs (AMD EPYC).", "r²SCAN single point with independent-particle optics (16 atoms, 288 k-points, 1 k-point for the optics, 92 empty bands, spin-polarised): 1.8 min on 16 vCPUs (AMD EPYC).", "Together these used 72 vCPU-minutes."]}}